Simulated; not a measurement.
{"formula": "CaY2Pd9", "space_group": "P4/mmm", "property": "Bader charges", "method": {"name": "r²SCAN, with Bader's analysis of the density", "program": "our DFT code", "known_error": "In our tests on over 100 crystals, our DFT code's and VASP's mean charges of an element differed by 0.01 e in the median, and by about 0.3 e at most, in perchlorates, where our DFT code's match a calculation with all the electrons."}, "notes": ["Sites are numbered by element in the order of the structure's list, and are given only where an element's atoms differ by 0.05 e or more.", "A Bader charge is not an oxidation state: in a salt it's usually smaller, and in an alloy it also counts how the atoms share the space.", "Our own script averages the atoms' charges, and gives any maximum of the density on a bond between two like atoms of a non-metal or metalloid to those atoms.", "Electrons between the atoms, as in an electride, count as an atom's unless the density has a maximum there."], "values": {"mean_charges_e": {"Ca": 1.33, "Y": 1.74, "Pd": -0.53}, "charges_of_unlike_sites_e": {"Pd1": -0.49, "Pd2": -0.57, "Pd3": -0.55, "Pd4": -0.52}, "mean_basin_volumes_Å3": {"Ca": 11.5, "Y": 13.1, "Pd": 18.7}}, "structure": {"cell": {"a": 4.099, "c": 12.257}, "sites": [["Ca", "1a", 0, 0, 0], ["Y", "2g", 0, 0, 0.3323], ["Pd", "1c", 0.5, 0.5, 0], ["Pd", "2e", 0, 0.5, 0.5], ["Pd", "2h", 0.5, 0.5, 0.3341], ["Pd", "4i", 0, 0.5, 0.1685]], "relaxed_in": "r²SCAN", "starting_structure": "a calculated one from the Alexandria database"}, "ground_state": {"method": "r²SCAN", "program": "our DFT code", "energy_above_hull_meV_per_atom": 18, "magnetic_order": "none"}, "run_times": {"this_property": ["Our DFT code, r²SCAN single point with Bader charges (12 atoms, 432 k-points): 53 s on 4 vCPUs (Intel Xeon)."]}}